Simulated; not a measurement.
{"formula": "U2Re2C3", "space_group": "C2/m", "property": "relaxed structure and formation energy", "method": {"name": "r²SCAN", "program": "dft", "known_error": "On compounds of Pa to Cm in our tests, with or without rVV10, it missed over 50 measured formation enthalpies by 0.07 to 0.08 eV per atom and 147 volumes by 2.2% on average."}, "notes": ["A learned potential took the relaxation's first steps, and DFT finished it. No distortion of lower symmetry was looked for, except any that an order of spins or orbitals brings, so the crystal may be unstable against one.", "The values with spin–orbit coupling rest on a further run, with no atom moved and the spins started along c. All the others leave it out. With Pa to Cm we haven't tested the coupling's effect on the formation energy against measurement, and it can differ much between functionals and between programs.", "The hull is built from a list of measured and predicted phases of these elements, in the same method. Most of those were relaxed by a learned potential and then loosely by DFT, which in a few left the potential's cell as it was.", "In our tests the cohesive energies of 22 transition metals missed by 0.4 eV per atom on average, and a compound carries its elements' errors in proportion.", "In our tests the cohesive energies of Th to Cm missed by up to 1 eV per atom.", "The states at the Fermi level are averaged over about 0.1 eV.", "A label such as C1 counts that element's sites, in the structure's order.", "The relaxed crystal is itself among the listed phases, one from the Materials Project.", "A partly filled 5f shell has several states in r²SCAN, and a calculation can end in one that is up to 0.1 eV per atom above the lowest, with another gap and another ranking of the magnetic orders. In our tests, r²SCAN's volumes for metals with moments on uranium ran from 4% too small to 7% too large. In our tests against measurement, r²SCAN bound uranium's carbides too weakly, by 0.05 to 0.3 eV per atom, and most where they have least carbon.", "The moments on uranium are the spins alone, without the orbital moment, which opposes the spin and is usually as large or larger. The real moments on uranium, and their order, may be quite different, and in many such metals they vanish.", "Uranium has no stable isotope, so this crystal is radioactive.", "DFT can miss strong correlation in the 5f bands of uranium, so the real states at the Fermi level may be quite different.", "r²SCAN can give a metal moments that are too large, or that the real one lacks, and can choose the wrong order."], "structure": {"cell": {"a": 11.414, "b": 3.116, "c": 5.662, "beta": 104.42}, "sites": [["U", "4i", 0.3982, 0, 0.6674], ["Re", "4i", 0.1564, 0, 0.8823], ["C", "2a", 0, 0, 0], ["C", "4i", 0.2569, 0, 0.2589]], "relaxed_in": "r²SCAN", "before_relaxation": {"source": "a calculated one from the Materials Project", "space_group": "C2/m", "cell": {"a": 11.562, "b": 3.042, "c": 5.593, "beta": 105.18}, "sites": [["U", "4i", 0.3976, 0, 0.6734], ["Re", "4i", 0.1548, 0, 0.8704], ["C", "2a", 0, 0, 0], ["C", "4i", 0.2536, 0, 0.2599]]}}, "values": {"formation_energy_eV_per_atom": -0.181, "energy_above_hull_meV_per_atom": 109, "cohesive_energy_eV_per_atom": 7.16, "band_gap_eV": 0.0, "states_at_fermi_level_per_eV_per_atom": 0.49, "unenhanced_sommerfeld_coefficient_mJ_per_K2_per_mol_of_atoms": 1.14, "density_g_per_cm3": 15.06, "volume_Å3_per_atom": 13.93, "magnetic_order": "antiferromagnetic", "kind_of_order_is_decided_in_this_method": true, "net_moment_μB_per_formula_unit": 0.0, "formation_energy_with_spin_orbit_eV_per_atom": -0.2, "band_gap_with_spin_orbit_eV": 0.0, "states_at_fermi_level_with_spin_orbit_per_eV_per_atom": 0.49, "dimensions_of_bonding": 3, "is_polar": false, "nearest_neighbours_Å": {"Re–C": 2.06, "U–C": 2.47}, "neighbours": {"U": "5 C (3 at 2.47 and 2 at 2.50 Å), 5 U (2 at 3.12, 1 at 3.34 and 2 at 3.78 Å) and 7 Re at 3.18 to 3.40 Å", "Re": "4 C (1 at 2.06, 2 at 2.11 and 1 at 2.15 Å), 4 Re (2 at 2.71 and 2 at 3.12 Å) and 7 U at 3.18 to 3.40 Å", "C1": "2 Re at 2.06 Å (180° apart) and 4 U at 2.50 Å", "C2": "3 Re (2 at 2.11 and 1 at 2.15 Å) and 3 U at 2.47 Å"}, "lowest_mixture_of_other_formulas": [{"formula": "U5Re3C8", "space_group": "P4/mbm", "share_of_atoms": 0.762, "formation_energy_eV_per_atom": -0.292, "structure_is_from": "the Materials Project"}, {"formula": "Re", "share_of_atoms": 0.127}, {"formula": "U3ReC3", "space_group": "Cmcm", "share_of_atoms": 0.111, "formation_energy_eV_per_atom": -0.272, "structure_is_by_analogy": true}], "energy_above_that_mixture_meV_per_atom": 72}, "notes_on_the_results": {"notes": ["Through its 5 C, U shares edges with 5 U and 3 Re, and corners with 2 U (U–C–U 180°) and 7 Re. Through its 4 C, Re shares edges with 3 U and 2 Re, and corners with 7 U and 3 Re (Re–C–Re 95 to 180°).", "The formation energy is relative to α-U, hcp Re and graphite.", "The crystal lies 109 meV per atom above another structure of this formula, one from the Materials Project in space group C2/m too but with its atoms arranged differently. That structure has a formation energy of −0.290 eV per atom and 13.9 Å³ per atom, and is listed with 7 atoms in its primitive cell. On its own mesh of k-points, that structure's gap is zero in r²SCAN."]}, "run_times": {"relaxation_and_ground_state": ["The learned potential PET-OMat, first guess at the structure, which DFT may not use (7 atoms): 10 s on 4 vCPUs (AMD EPYC).", "r²SCAN single point, 2 runs (7 atoms): 24 s (525 k-points, light settings) and 25 s (96 k-points, spin-polarised) on 4 vCPUs (AMD EPYC).", "r²SCAN single point, 18 runs (spin-polarised): from 24 s (7 atoms, 600 k-points, light settings) to 2.6 min (14 atoms, 280 k-points, light settings) on 16 vCPUs (AMD EPYC), summing to 16 min.", "r²SCAN relaxation, 3 runs (spin-polarised): from 2.8 min (7 atoms, 432 k-points, 11 steps) to 4.7 min (14 atoms, 216 k-points, 13 steps) on 16 vCPUs (AMD EPYC), summing to 12 min.", "r²SCAN single point with band energies (14 atoms, 432 k-points, bands at 322 k-points, spin-polarised): 2.5 min on 16 vCPUs (AMD EPYC).", "r²SCAN single point with density of states (14 atoms, 135 k-points, 1,080-point k-mesh for the density of states, spin-polarised): 60 s on 16 vCPUs (AMD EPYC).", "r²SCAN+SOC single point with density of states (14 atoms, 135 k-points, 1,080-point k-mesh for the density of states): 9.5 min on 16 vCPUs (AMD EPYC).", "Together these used 11 vCPU-hours."]}}